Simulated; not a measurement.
{"formula": "Li2CaHfF8", "space_group": "I-4", "property": "refractive index and optical absorption", "method": {"name": "r²SCAN by independent particles, moved to HSE06's gap, without excitons, local fields, phonons or spin–orbit coupling", "program": "dft", "known_error": "In our tests on 54 crystals with direct gaps over 1.2 eV, it missed the refractive index measured below the gap by 3% on average, while Abbe numbers were about a quarter too high, and absorption near the edge was often only half the measured."}, "notes": ["The onsets rest on HSE06's gap, which is too narrow in such halides, and leave out excitons, which lower a real edge and so take back part of that error. In our tests on five, that gap lay from 1.5 eV under the measured edge of absorption to 0.3 above it.", "Coordinates of k are in the reciprocal axes of the conventional cell.", "The remaining notes are on the crystal's structure and ground state.", "The gap of a halide in r²SCAN is typically 25 to 35% too narrow, by our tests."], "values": {"refractive_index_at_long_wavelengths": 1.48, "electronic_permittivity": 2.21, "refractive_index_at_589_nm": 1.49, "refractive_index_at_589_nm_by_polarisation": {"across c": 1.49, "along c": 1.5}, "birefringence_at_long_wavelengths": 0.008, "birefringence_at_589_nm": 0.009, "abbe_number": 110, "onset_of_direct_absorption_at_1_per_μm_eV": 9.53, "onset_above_band_gap_eV": 0.06, "onset_of_direct_absorption_at_10_per_μm_eV": 9.91, "direct_absorption_at_589_nm_per_μm": 0, "efficiency_of_an_ideal_solar_cell_0.5_μm_thick_by_direct_absorption_percent": 0.0}, "structure": {"cell": {"a": 5.089, "c": 10.495}, "sites": [["Li", "2a", 0, 0, 0], ["Li", "2c", 0, 0.5, 0.25], ["Ca", "2b", 0, 0, 0.5], ["Hf", "2d", 0, 0.5, 0.75], ["F", "8g", 0.1468, 0.2874, 0.9112], ["F", "8g", 0.1843, 0.7856, 0.3203]], "relaxed_in": "r²SCAN", "starting_structure": "a measured one from the Crystallography Open Database"}, "ground_state": {"method": "r²SCAN", "program": "dft", "energy_above_hull_meV_per_atom": 0, "magnetic_order": "none"}, "notes_on_the_results": {"notes": ["Every transition is moved up by 1.66 eV, which makes the least direct gap 9.52 eV, as in HSE06. The band gap in HSE06 is 9.47 eV, and without phonons nothing is absorbed between the two.", "The transition across r²SCAN's least direct gap, at a point near k = (0.19, 0.3, 1), is weak: its Kane energy 2|p|²/m is 0.02 eV, as a mean over polarisations. The first transition at that point whose mean Kane energy is 1 eV or more lies 2.47 eV higher.", "The polarisations' onsets lie close together: their spread, from where one reaches 1 per μm to where all do, is 0.03 eV.", "Up to 17 eV, the mean ε₂, smoothed, has a peak of 4.0 at 13.6 eV."]}, "run_times": {"this_property": ["HSE06 single point with band energies (12 atoms, 4×4×4 k-mesh, bands at 2 k-points): 20 s on 16 vCPUs (AMD EPYC).", "r²SCAN single point with independent-particle optics, 2 runs (12 atoms, 128 k-points): 16 s (1 k-point for the optics, 37 empty bands) and 2.8 min (49 empty bands) on 4 vCPUs (AMD EPYC).", "Together these used 17 vCPU-minutes."]}}